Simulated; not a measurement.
{"formula": "Ni2GaP", "space_group": "P2_1/c", "property": "relaxed structure and formation energy", "method": {"name": "r²SCAN", "program": "dft", "known_error": "On compounds other than oxides and halides in our tests, it missed measured formation enthalpies by 0.06 eV per atom and volumes by 1.6% on average. Its competing phases and elements may have used any of our builds. Put on one zero, their energies agreed within 0.13 meV per atom in nine of ten, but about one magnetic run in fifty ended in another state."}, "notes": ["A learned potential took the relaxation's first steps, and DFT finished it. No distortion of lower symmetry was looked for, except any that an order of spins or orbitals brings, so the crystal may be unstable against one.", "The hull is built from a list of measured and predicted phases of these elements, in the same method. Most of those were relaxed by a learned potential and then loosely by DFT, which in a few left the potential's cell as it was.", "In our tests the cohesive energies of 22 transition metals missed by 0.4 eV per atom on average, and a compound carries its elements' errors in proportion.", "The states at the Fermi level are averaged over about 0.1 eV.", "A label such as Ni1 counts that element's sites, in the structure's order.", "Our list of phases has no other structure of this formula, so none was compared."], "structure": {"cell": {"a": 6.822, "b": 5.624, "c": 5.176, "beta": 90.39}, "sites": [["Ni", "4e", 0.0954, 0.1985, 0.4954], ["Ni", "4e", 0.3391, 0.6929, 0.0076], ["Ga", "4e", 0.3837, 0.1101, 0.1958], ["P", "4e", 0.1302, 0.5653, 0.3122]], "relaxed_in": "r²SCAN", "before_relaxation": {"source": "a calculated one from the Alexandria database", "space_group": "P2_1/c", "cell": {"a": 6.822, "b": 5.727, "c": 5.238, "beta": 90.36}, "sites": [["Ni", "4e", 0.0932, 0.1975, 0.4943], ["Ni", "4e", 0.3354, 0.6935, 0.0078], ["Ga", "4e", 0.3841, 0.1096, 0.1972], ["P", "4e", 0.1291, 0.5624, 0.3135]]}}, "values": {"formation_energy_eV_per_atom": -0.477, "energy_above_hull_meV_per_atom": 17, "cohesive_energy_eV_per_atom": 4.36, "band_gap_eV": 0.0, "states_at_fermi_level_per_eV_per_atom": 0.32, "unenhanced_sommerfeld_coefficient_mJ_per_K2_per_mol_of_atoms": 0.75, "density_g_per_cm3": 7.29, "volume_Å3_per_atom": 12.41, "magnetic_order": "none", "dimensions_of_bonding": 3, "is_polar": false, "nearest_neighbours_Å": {"Ni–P": 2.21, "Ni–Ga": 2.37}, "neighbours": {"Ni1": "4 P at 2.22 to 2.33 Å, 2 Ga at 2.46 and 2.56 Å and 4 Ni (1 at 2.58, 2 at 2.65 and 1 at 2.76 Å)", "Ni2": "2 P at 2.21 and 2.25 Å, 4 Ga at 2.37 to 2.56 Å and 3 Ni (2 at 2.67 and 1 at 2.76 Å)", "Ga": "6 Ni at 2.37 to 2.56 Å, 1 P at 2.80 Å and 3 Ga (1 at 2.86 and 2 at 3.03 Å) [1 more P at 3.15 Å]", "P": "6 Ni at 2.21 to 2.33 Å and 1 Ga at 2.80 Å"}, "lowest_mixture_of_other_formulas": [{"formula": "Ni2P", "space_group": "Fm-3m", "share_of_atoms": 0.562, "formation_energy_eV_per_atom": -0.524, "structure_is_from": "Alexandria"}, {"formula": "Ni2Ga3", "space_group": "P-3m1", "share_of_atoms": 0.312, "formation_energy_eV_per_atom": -0.426, "structure_is_from": "the Materials Project"}, {"formula": "GaP", "space_group": "F-43m", "share_of_atoms": 0.125, "formation_energy_eV_per_atom": -0.526, "structure_is_from": "the Materials Project"}], "energy_above_that_mixture_meV_per_atom": 17}, "notes_on_the_results": {"notes": ["Through its 4 P, Ni1 shares edges with 5 Ni, and corners with 10 Ni (Ni–P–Ni 76 to 144°). Through its 2 P, Ni2 shares an edge with 1 Ni, and corners with 8 Ni (Ni–P–Ni 73 to 144°). That count leaves out Ga.", "The formation energy is relative to ferromagnetic fcc Ni, α-Ga and black P (measured enthalpies usually start from red P or else from white P, which lies higher).", "The Ni₂P in the mixture lies 33 meV per atom below a measured form, which is in space group P-62m (COD 1537576).", "The relaxed crystal is itself among the listed phases, one from Alexandria.", "No lower state came from starting with parallel spins."]}, "run_times": {"relaxation_and_ground_state": ["The learned potential PET-OMat, first guess at the structure, which DFT may not use (16 atoms): 8 s on 4 vCPUs (AMD EPYC).", "r²SCAN single point, 2 runs (16 atoms): 18 s (160 k-points, light settings) and 20 s (48 k-points, spin-polarised) on 4 vCPUs (AMD EPYC).", "r²SCAN single point, 3 runs (16 atoms): from 11 s to 15 s (both of those: 160 k-points, spin-polarised, light settings) on 16 vCPUs (AMD EPYC), summing to 39 s.", "r²SCAN relaxation, 2 runs (16 atoms): 17 s (200 k-points, 7 steps) and 31 s (420 k-points, 6 steps) on 16 vCPUs (AMD EPYC).", "r²SCAN single point with band energies (16 atoms, 240 k-points, bands at 324 k-points): 22 s on 16 vCPUs (AMD EPYC).", "Together these used 32 vCPU-minutes."]}}